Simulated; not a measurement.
{"formula": "SrMg2Au2Ga2", "space_group": "R-3m", "property": "Bader charges", "method": {"name": "r²SCAN, with Bader's analysis of the density", "program": "our DFT code", "known_error": "In our tests on over 100 crystals, our DFT code's and VASP's mean charges of an element differed by 0.01 e in the median, and by about 0.3 e at most, in perchlorates, where our DFT code's match a calculation with all the electrons."}, "notes": ["A Bader charge is not an oxidation state: in a salt it's usually smaller, and in an alloy it also counts how the atoms share the space.", "Our own script averages the atoms' charges, and gives any maximum of the density on a bond between two like atoms of a non-metal or metalloid to those atoms.", "Electrons between the atoms, as in an electride, count as an atom's unless the density has a maximum there.", "The values leave out spin–orbit coupling."], "values": {"mean_charges_e": {"Sr": 1.42, "Mg": 1.55, "Au": -2.09, "Ga": -0.17}, "mean_basin_volumes_Å3": {"Sr": 20.5, "Mg": 6.8, "Au": 36.4, "Ga": 23.2}}, "structure": {"cell": {"a": 4.472, "c": 26.529}, "sites": [["Sr", "3a", 0, 0, 0], ["Mg", "6c", 0, 0, 0.1348], ["Au", "6c", 0, 0, 0.241], ["Ga", "6c", 0, 0, 0.4166]], "relaxed_in": "r²SCAN", "starting_structure": "a calculated one from the Alexandria database"}, "ground_state": {"method": "r²SCAN", "program": "our DFT code", "energy_above_hull_meV_per_atom": 29, "magnetic_order": "none"}, "run_times": {"this_property": ["Our DFT code, r²SCAN single point with Bader charges (7 atoms, 722 k-points): 22 s on 4 vCPUs (AMD EPYC)."]}}